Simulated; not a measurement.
{"formula": "Y5Zn2", "space_group": "C2/c", "property": "relaxed structure and formation energy", "method": {"name": "r²SCAN", "program": "dft", "known_error": "On alloys and other crystals with few anions or none in our tests, it missed measured formation enthalpies by 0.05 eV per atom and volumes by 1.5% on average. Its competing phases and elements may have used any of our builds. Put on one zero, their energies agreed within 0.13 meV per atom in nine of ten, but about one magnetic run in fifty ended in another state."}, "notes": ["The hull is built from a list of measured and predicted phases of these elements, in the same method. Most of those were relaxed by a learned potential and then loosely by DFT, which in a few left the potential's cell as it was.", "In our tests the cohesive energies of 22 transition metals missed by 0.4 eV per atom on average, and a compound carries its elements' errors in proportion.", "The states at the Fermi level are averaged over about 0.1 eV.", "A label such as Y1 counts that element's sites, in the structure's order.", "The formation energy is relative to hcp Y (ferromagnetic in r²SCAN, unlike the real metal; the moments lower that metal by about 40 meV per Y atom) and hcp Zn.", "Our list of phases has no other structure of this formula, so none was compared."], "caution": "Some of these results are doubtful; see the notes after them.", "structure": {"cell": {"a": 16.643, "b": 6.734, "c": 7.012, "beta": 94.4}, "sites": [["Y", "4e", 0, 0.0488, 0.25], ["Y", "8f", 0.0939, 0.3791, 0.9496], ["Y", "8f", 0.223, 0.0557, 0.2893], ["Zn", "8f", 0.1107, 0.2128, 0.5529]], "relaxed_in": "r²SCAN", "before_relaxation": {"source": "a calculated one from the Alexandria database", "space_group": "C2/c", "cell": {"a": 16.292, "b": 6.993, "c": 6.75, "beta": 91.74}, "sites": [["Y", "4e", 0, 0.0075, 0.25], ["Y", "8f", 0.0927, 0.3651, 0.9932], ["Y", "8f", 0.2256, 0.0328, 0.2666], ["Zn", "8f", 0.1125, 0.2358, 0.522]]}}, "values": {"formation_energy_eV_per_atom": -0.178, "energy_above_hull_meV_per_atom": 57, "cohesive_energy_eV_per_atom": 3.54, "band_gap_eV": 0.0, "states_at_fermi_level_per_eV_per_atom": 0.65, "unenhanced_sommerfeld_coefficient_mJ_per_K2_per_mol_of_atoms": 1.53, "density_g_per_cm3": 4.88, "volume_Å3_per_atom": 27.98, "magnetic_order": "ferromagnetic", "kind_of_order_is_decided_in_this_method": false, "net_moment_μB_per_formula_unit": 0.59, "dimensions_of_bonding": 3, "is_polar": false, "nearest_neighbours_Å": {"Y–Zn": 2.85}, "neighbours": {"Y1": "4 Zn (2 at 2.92 and 2 at 2.97 Å) and 6 Y (2 at 3.51, 2 at 3.52 and 2 at 3.57 Å)", "Y2": "3 Zn (1 at 2.85, 1 at 3.03 and 1 at 3.58 Å, the nearest two 125° apart) and 9 Y at 3.51 to 3.87 Å", "Y3": "3 Zn (1 at 2.93, 1 at 3.01 and 1 at 3.29 Å) and 9 Y at 3.54 to 3.85 Å", "Zn": "8 Y at 2.85 to 3.58 Å"}, "lowest_mixture_of_other_formulas": [{"formula": "Y2Zn", "space_group": "Pnma", "share_of_atoms": 0.857, "formation_energy_eV_per_atom": -0.273, "structure_is_from": "OQMD"}, {"formula": "Y", "share_of_atoms": 0.143}], "energy_above_that_mixture_meV_per_atom": 57}, "notes_on_the_results": {"notes": ["DFT reaches this structure both by itself and after a learned potential has taken the relaxation's first steps. No distortion of lower symmetry was looked for, except any that an order of spins or orbitals brings, so the crystal may be unstable against one.", "The magnetic order is undecided, since the lowest states are too close to rank with confidence. DFT often gives a metal weak moments that the real one lacks, so this one's may not be real."]}, "run_times": {"relaxation_and_ground_state": ["The learned potential PET-MAD, first guess at the structure, which DFT may not use (14 atoms): 15 s on 4 vCPUs (AMD EPYC).", "r²SCAN single point, 2 runs (14 atoms, 36 k-points, spin-polarised): 52 to 55 s each on 4 vCPUs (AMD EPYC).", "r²SCAN single point, 12 runs (14 atoms): from 8 s (120 k-points, light settings) to 2.0 min (120 k-points, spin-polarised, light settings) on 16 vCPUs (AMD EPYC), summing to 7.8 min.", "r²SCAN relaxation, 4 runs (14 atoms): from 14 s (48 k-points, 6 steps) to 2.2 min (120 k-points, spin-polarised, 10 steps) on 16 vCPUs (AMD EPYC), summing to 4.5 min.", "r²SCAN single point with band energies (14 atoms, 240 k-points, bands at 180 k-points, spin-polarised): 1.7 min on 16 vCPUs (AMD EPYC).", "Together these used 3.8 vCPU-hours."]}}